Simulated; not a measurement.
{"formula": "YAlO3", "space_group": "Pnma", "property": "the elastic constants, and the bulk, shear and Young's moduli, in a hybrid", "method": {"name": "small strains in a hybrid, starting from the crystal as relaxed in PBE0", "program": "dft", "run_in": "PBE0", "as_run": ["The DFT code strained the relaxed crystal in PBE0. Its stresses are corrected for a coarse k-mesh by runs of r²SCAN."], "in_general": "The crystal is strained slightly along each independent direction, in the hybrid that relaxed it and its own magnetic order. Each cell's atoms are relaxed on a coarse k-mesh, and r²SCAN's change of stress on a fine one corrects for that, except in a magnetic or correlated insulator, or where a strain nearly closes r²SCAN's gap. The moduli are Hill's means at 0 K. The DFT code relaxes the crystal and each strained cell's atoms, and gives the stresses. Our own scripts combine them and fit the constants."}, "notes": ["The DFT code strained the relaxed crystal in PBE0. Its stresses are corrected for a coarse k-mesh by runs of r²SCAN."], "values": {"bulk_modulus_in_GPa": 210, "shear_modulus_in_GPa": 126, "Young's_modulus_in_GPa": 314}, "structure": {"cell": {"a": 5.328, "b": 7.36, "c": 5.167}, "sites": [["Y", "4c", 0.0547, 0.25, 0.4874], ["Al", "4a", 0, 0, 0], ["O", "4c", 0.4771, 0.25, 0.5854], ["O", "8d", 0.2056, 0.545, 0.7052]], "relaxed_in": "PBE0", "starting_structure": "a calculated one from the Materials Project"}, "notes_on_the_results": {"notes": ["Elastic constants in GPa (atoms relaxed under strains of about 1%, x along a and y in the plane of a and b): C₁₁ = 321, C₁₂ = 140, C₁₃ = 131, C₂₂ = 357, C₂₃ = 146, C₃₃ = 389, C₄₄ = 146, C₅₅ = 107, C₆₆ = 171.", "A polycrystal, by Hill's mean: bulk modulus 210 GPa, shear modulus 126 GPa, Young's modulus 314 GPa, Poisson's ratio 0.25.", "Held at the hybrid's lattice and not its own, and with its atoms relaxed, r²SCAN gives a bulk modulus of 214 GPa and a shear modulus of 127 GPa."]}, "run_times": {"this_calculation": ["r²SCAN relaxation in a fixed cell for the elastic constants, 7 runs (20 atoms, 96 k-points, 4 steps): 9 to 29 s each on 16 vCPUs, summing to 92 s.", "PBE0 relaxation in a fixed cell for the elastic constants, 6 runs (20 atoms, 3×3×3 k-mesh): from 12 s to 23 s (both of those: 3 steps) on 16 vCPUs, summing to 1.7 min.", "r²SCAN single point for the elastic constants, 12 runs (20 atoms): from 3 s (3×3×3 k-mesh) to 10 s (96 k-points) on 4 vCPUs, summing to 69 s.", "Together these used 57 vCPU-minutes."]}}